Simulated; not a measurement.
{"formula": "Pu2Ni2Sn", "space_group": "P4/mbm", "property": "a calculation that gave no result", "of": {"calculation": "a swap", "settings": {"elements": "metals"}}, "method": {"name": "a swap, for the crystal as relaxed in r²SCAN", "program": "dft"}, "notes": ["The remaining notes are on the crystal's structure and ground state.", "A partly filled 5f shell has several states in r²SCAN, and a calculation can end in one that is up to 0.1 eV per atom above the lowest, with another gap and another ranking of the magnetic orders. In our tests, r²SCAN's volumes for metals with moments on plutonium ran from 6% too small to 10% too large.", "The ground state's moments on plutonium are the spins alone, without the orbital moments that spin–orbit coupling brings. The real moments on plutonium, and their order, may be quite different, and in many such metals they vanish.", "DFT can miss strong correlation in the 5f bands of plutonium, so the real states at the Fermi level may be quite different.", "r²SCAN can give a metal moments that are too large, or that the real one lacks, and can choose the wrong order."], "caution": "The crystal's structure or ground state is in some doubt; see the notes after the results.", "structure": {"cell": {"a": 7.341, "c": 3.679}, "sites": [["Pu", "4g", 0.1785, 0.6785, 0], ["Ni", "4h", 0.3787, 0.8787, 0.5], ["Sn", "2b", 0, 0, 0.5]], "relaxed_in": "r²SCAN", "starting_structure": "a calculated one from the Materials Project"}, "ground_state": {"method": "r²SCAN", "program": "dft", "energy_above_hull_meV_per_atom": 33, "magnetic_order": "antiferromagnetic"}, "notes_on_the_results": {"notes": ["The calculation didn't finish.", "The remaining notes are on the crystal's structure and ground state.", "Learned potentials relaxed some other structures of this formula and put them higher, and DFT didn't calculate them, so one may still be lower.", "In its magnetic order, a distortion shifts atoms by up to 0.03 Å, which is averaged out in the structure that is given."]}, "run_times": {"this_calculation": ["The learned potential PET-OMat, relaxations of a supercell with an antisite pair (60 atoms, 7 defect positions): 39 s on 16 vCPUs (Intel Xeon).", "r²SCAN relaxation in a fixed cell, with its SCF unconverged, 10 runs (60 atoms, 16 k-points, spin-polarised): from 36 min to 3.6 h (1 step) on 16 vCPUs (AMD EPYC), summing to 13 h.", "r²SCAN relaxation in a fixed cell, out of memory, 7 runs (60 atoms, 16 k-points, spin-polarised): 5 to 9 s each on 32 vCPUs, summing to 52 s.", "r²SCAN relaxation in a fixed cell, unfinished, 4 runs (60 atoms, 16 k-points, spin-polarised): 5.0 h each on 16 vCPUs, summing to 20 h.", "r²SCAN single point (20 atoms, 384 k-points, spin-polarised): 4.0 min on 16 vCPUs (Intel Xeon).", "r²SCAN single point (20 atoms, 48 k-points, spin-polarised): 1.9 min on 4 vCPUs (AMD EPYC).", "Together these used 528 vCPU-hours."]}}